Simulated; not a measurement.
{"material": "amorphous Hf₀.₈Al₀.₂O₁.₉ on SiGe₃", "family": "amorphous insulators on silicon, germanium and other cubic channels", "design": {"channel": "SiGe3", "host": "Hf", "guest": "Al", "share": 0.2, "nitrogen": 0}, "what": "one periodic stack of amorphous Hf₀.₈Al₀.₂O₁.₉ and SiGe₃(001), with two interfaces", "formula": "Al8Hf32Ge64O92Si24", "method": "A stack is periodic, with two abrupt interfaces on SiGe₃(001), and has no native oxide, interlayer, hydrogen or fixed charge. The insulator has just enough extra anions to take the electrons of the faces' cut bonds. The channel is an unstrained, ordered cell of eight atoms, and not a random alloy. The insulator was melted and quenched between the faces by the learned potential PET-MAD, with every mass set to 25 u, under restraints that keep the channel whole, its back bonds free of anions, the anions apart and the film unpolarised. Then r²SCAN relaxed it for up to about eight steps at one k-point, with the channel's inner planes held, and lined up the two sides by the potentials at their atoms. The insulator's edges are medians over 6 cells of the glass alone, which PET-MAD quenched and r²SCAN relaxed. They are from PBE0 with 1/ε∞ of exact exchange, in one snapshot of PET-MAD's zero-point and 300 K vibrations. The channel's edges are HSE06's at r²SCAN's lattice, with the valence edge raised as spin–orbit coupling raises r²SCAN's. The code is our DFT code, but for the channel's lattice and spin–orbit shift and the glass's ε∞, which are VASP's.", "check_against_measurements": {"summary": "This method failed its check, against internal photoemission from one group on 12 channels and photoemission from seven groups on silicon. Between channels, a change in the insulator's conduction edge over the channel's valence edge was 0.68 eV off (root mean square), where 0.5 was allowed and predicting no change gives 0.70. A change of insulator was 0.69 eV off for electrons, against 0.64, and 0.87 for holes, against 0.92. Without silica, both were about twice as far off as predicting no change. Against internal photoemission, the conduction edges of insulators other than silica lay 0.5 eV too low on silicon, on average, and 0.5 eV too high on germanium. Barriers for holes were 0.7 eV too high on average, and Al₂O₃'s and HfO₂'s on silicon 0.9 to 2.3 eV too high. Nine of the alloy channels weren't compared, SiGe among them. The channel's gap, which the barrier for electrons subtracts, is unchecked, as are the density, the permittivity and the bonds.", "properties": {}}, "caveats": ["The potential feels no long-range field, and it sets where the ions near the interface end up, and so the interface's dipole. Melting eight pairs again in r²SCAN moved their mean barriers by up to 0.7 eV, and the standard errors leave that out.", "A stack has a gap if r²SCAN gives it over 0.3 eV at its one k-point. The others are averaged in, and the mean is unsound if they are the majority.", "By our own rule, a cell is partly crystallised if its cations' strongest Bragg peak is over half a perfect crystal's. Glassy ones have 0.15 to 0.4 of it, and some lie between.", "The hybrid's gaps of these glasses can miss those of real films by about 2 eV either way. Silica's is 9.9 eV against a measured 8.9 (Afanas'ev and Stesmans, 2000)."], "this_stack": {"electron_barrier_ev": 2.356, "hole_barrier_ev": 3.217, "r2scan_gap_at_one_k_point_ev": 0.372}, "mean_of_all_stacks": {"electron_barrier_ev": 2.418, "hole_barrier_ev": 3.154, "percent_with_a_gap": 100.0}, "partly_crystallised": false, "strongest_bragg_peak_of_the_cations": 0.289, "mean_atom_of_the_channel_faces": {"bonds_to_insulator_anions": 2.0, "bonds_to_insulator_cations": 0.0, "bonds_along_the_face": 0.0, "share_with_under_four_bonds": 0.062}, "largest_force_left_ev_angstrom": 0.107, "quench_ps": 13.8, "structure_from_learned_potential": {"lattice_angstrom": [[11.229, 0.0, 0.0], [0.0, 11.229, 0.0], [0.0, 0.0, 31.084]], "sites_fractional": [["Ge", 0.9937, 0.9763, 0.4511], ["Ge", 0.2557, 0.2877, 0.4446], ["Ge", 0.9914, 0.4854, 0.456], ["Ge", 0.295, 0.7681, 0.4531], ["Ge", 0.5005, 0.9984, 0.4488], ["Ge", 0.7657, 0.2739, 0.4534], ["Ge", 0.4807, 0.4778, 0.4482], ["Ge", 0.7607, 0.7832, 0.4517], ["Ge", 0.3704, 0.1323, 0.4074], ["Ge", 0.3796, 0.6238, 0.4029], ["Ge", 0.8786, 0.1258, 0.409], ["Ge", 0.8676, 0.623, 0.411], ["Si", 0.1221, 0.3945, 0.4004], ["Si", 0.1354, 0.8675, 0.4084], ["Si", 0.629, 0.3765, 0.4052], ["Si", 0.6326, 0.8877, 0.402], ["Si", 0.2499, 0.9987, 0.3634], ["Si", 0.2518, 0.5069, 0.3589], ["Si", 0.7565, 0.0078, 0.3607], ["Si", 0.7482, 0.5023, 0.3623], ["Ge", 0.0025, 0.2519, 0.3622], ["Ge", 0.001, 0.747, 0.3645], ["Ge", 0.5026, 0.2509, 0.3621], ["Ge", 0.507, 0.7547, 0.3609], ["Ge", 0.1264, 0.1236, 0.3161], ["Ge", 0.3736, 0.3764, 0.3161], ["Ge", 0.1264, 0.6236, 0.3161], ["Ge", 0.3736, 0.8764, 0.3161], ["Ge", 0.6264, 0.1236, 0.3161], ["Ge", 0.8736, 0.3764, 0.3161], ["Ge", 0.6264, 0.6236, 0.3161], ["Ge", 0.8736, 0.8764, 0.3161], ["Ge", 0.0014, 0.9986, 0.2699], ["Ge", 0.2486, 0.2514, 0.2699], ["Ge", 0.0014, 0.4986, 0.2699], ["Ge", 0.2486, 0.7514, 0.2699], ["Ge", 0.5014, 0.9986, 0.2699], ["Ge", 0.7486, 0.2514, 0.2699], ["Ge", 0.5014, 0.4986, 0.2699], ["Ge", 0.7486, 0.7514, 0.2699], ["Ge", 0.3736, 0.1236, 0.2248], ["Ge", 0.3736, 0.6236, 0.2248], ["Ge", 0.8736, 0.1236, 0.2248], ["Ge", 0.8736, 0.6236, 0.2248], ["Si", 0.1264, 0.3764, 0.2248], ["Si", 0.1264, 0.8764, 0.2248], ["Si", 0.6264, 0.3764, 0.2248], ["Si", 0.6264, 0.8764, 0.2248], ["Si", 0.2486, 0.9986, 0.1806], ["Si", 0.2486, 0.4986, 0.1806], ["Si", 0.7486, 0.9986, 0.1806], ["Si", 0.7486, 0.4986, 0.1806], ["Ge", 0.0014, 0.2514, 0.1806], ["Ge", 0.0014, 0.7514, 0.1806], ["Ge", 0.5014, 0.2514, 0.1806], ["Ge", 0.5014, 0.7514, 0.1806], ["Ge", 0.1264, 0.1236, 0.1355], ["Ge", 0.3736, 0.3764, 0.1355], ["Ge", 0.1264, 0.6236, 0.1355], ["Ge", 0.3736, 0.8764, 0.1355], ["Ge", 0.6264, 0.1236, 0.1355], ["Ge", 0.8736, 0.3764, 0.1355], ["Ge", 0.6264, 0.6236, 0.1355], ["Ge", 0.8736, 0.8764, 0.1355], ["Ge", 0.9981, 0.004, 0.0863], ["Ge", 0.2433, 0.2523, 0.0891], ["Ge", 0.0036, 0.4997, 0.0861], ["Ge", 0.2489, 0.7502, 0.088], ["Ge", 0.5072, 0.9982, 0.0882], ["Ge", 0.7568, 0.2423, 0.0908], ["Ge", 0.5002, 0.5057, 0.0894], ["Ge", 0.7486, 0.7485, 0.0858], ["Ge", 0.3693, 0.1197, 0.0477], ["Ge", 0.37, 0.622, 0.0408], ["Ge", 0.8522, 0.1085, 0.0388], ["Ge", 0.8718, 0.6175, 0.0381], ["Si", 0.1268, 0.373, 0.0399], ["Si", 0.1316, 0.8792, 0.043], ["Si", 0.6322, 0.3751, 0.0526], ["Si", 0.63, 0.8788, 0.0386], ["Si", 0.268, 0.9908, 0.9999], ["Si", 0.2814, 0.4676, 0.9972], ["Si", 0.7668, 0.9108, 0.9807], ["Si", 0.7557, 0.4639, 0.0008], ["Ge", 0.9656, 0.2653, 0.9981], ["Ge", 0.0015, 0.7611, 0.9953], ["Ge", 0.4894, 0.2666, 0.0112], ["Ge", 0.467, 0.7813, 0.9955], ["O", 0.5092, 0.1602, 0.574], ["O", 0.9077, 0.8897, 0.9895], ["O", 0.0612, 0.0163, 0.499], ["Hf", 0.9909, 0.02, 0.6845], ["O", 0.2102, 0.1222, 0.7955], ["O", 0.0325, 0.0688, 0.6243], ["O", 0.4088, 0.7346, 0.6467], ["O", 0.1497, 0.2466, 0.482], ["Hf", 0.7265, 0.9238, 0.8897], ["O", 0.5189, 0.831, 0.5594], ["O", 0.5847, 0.4465, 0.7477], ["O", 0.0332, 0.3074, 0.7902], ["Hf", 0.5577, 0.3578, 0.9212], ["O", 0.7272, 0.7915, 0.9514], ["Hf", 0.4059, 0.4195, 0.746], ["O", 0.3555, 0.9465, 0.6064], ["O", 0.8835, 0.3722, 0.4675], ["O", 0.2727, 0.7736, 0.7643], ["O", 0.3684, 0.5279, 0.6915], ["O", 0.0404, 0.727, 0.9383], ["O", 0.8158, 0.5171, 0.7247], ["O", 0.395, 0.3821, 0.9826], ["O", 0.3164, 0.7024, 0.5032], ["O", 0.6114, 0.5839, 0.6721], ["O", 0.5247, 0.5259, 0.8963], ["Hf", 0.1826, 0.663, 0.8086], ["O", 0.9136, 0.2551, 0.8649], ["Hf", 0.6707, 0.6236, 0.7334], ["O", 0.7558, 0.0287, 0.8382], ["O", 0.4425, 0.8694, 0.8104], ["O", 0.8292, 0.0035, 0.6478], ["Hf", 0.3209, 0.1667, 0.7015], ["O", 0.6608, 0.7588, 0.87], ["O", 0.6402, 0.6599, 0.7978], ["O", 0.615, 0.8698, 0.6404], ["O", 0.3752, 0.5688, 0.7876], ["O", 0.6205, 0.9381, 0.7534], ["O", 0.659, 0.5019, 0.9628], ["Hf", 0.8577, 0.4265, 0.664], ["Hf", 0.3994, 0.4956, 0.8492], ["O", 0.6567, 0.1772, 0.791], ["Al", 0.4738, 0.8509, 0.6149], ["O", 0.8222, 0.2972, 0.7616], ["O", 0.7179, 0.2146, 0.5901], ["Al", 0.193, 0.0673, 0.9063], ["O", 0.4268, 0.0949, 0.8034], ["O", 0.3756, 0.5679, 0.5766], ["O", 0.2255, 0.5289, 0.9546], ["Hf", 0.333, 0.7087, 0.7038], ["O", 0.4274, 0.6843, 0.8495], ["Hf", 0.591, 0.2318, 0.6362], ["O", 0.8511, 0.5002, 0.8208], ["O", 0.3719, 0.3755, 0.4682], ["Hf", 0.0541, 0.8379, 0.8784], ["O", 0.6542, 0.1316, 0.6919], ["Hf", 0.4667, 0.5447, 0.6298], ["O", 0.0945, 0.5593, 0.7721], ["O", 0.2561, 0.3383, 0.7186], ["Hf", 0.8446, 0.4269, 0.879], ["Hf", 0.4664, 0.6608, 0.5362], ["O", 0.9822, 0.1944, 0.556], ["O", 0.4869, 0.7547, 0.9366], ["Hf", 0.9503, 0.4472, 0.7652], ["O", 0.5676, 0.0233, 0.5007], ["Hf", 0.3279, 0.2017, 0.8395], ["O", 0.8801, 0.8767, 0.4682], ["Hf", 0.8599, 0.1082, 0.5953], ["O", 0.6929, 0.2334, 0.4999], ["Al", 0.6355, 0.9035, 0.531], ["O", 0.4922, 0.3731, 0.6287], ["O", 0.7421, 0.7617, 0.6979], ["Hf", 0.0922, 0.2425, 0.6104], ["Hf", 0.1718, 0.4705, 0.6831], ["O", 0.5654, 0.2275, 0.9637], ["Al", 0.0443, 0.2716, 0.8979], ["O", 0.3582, 0.3522, 0.8057], ["O", 0.1762, 0.6451, 0.687], ["O", 0.4244, 0.3185, 0.881], ["O", 0.9694, 0.0714, 0.7934], ["O", 0.7494, 0.0127, 0.9442], ["Hf", 0.8383, 0.1788, 0.8122], ["O", 0.7036, 0.3431, 0.6738], ["O", 0.0586, 0.0003, 0.8961], ["Hf", 0.1206, 0.5824, 0.9071], ["O", 0.0084, 0.4215, 0.7022], ["O", 0.2329, 0.5341, 0.8589], ["Hf", 0.6546, 0.2757, 0.7348], ["O", 0.3587, 0.8908, 0.9803], ["O", 0.2313, 0.7771, 0.8846], ["O", 0.3178, 0.0012, 0.7266], ["O", 0.4675, 0.2545, 0.7288], ["O", 0.8554, 0.3788, 0.9771], ["O", 0.2352, 0.1835, 0.6451], ["Hf", 0.2911, 0.9537, 0.7854], ["Al", 0.6392, 0.1434, 0.541], ["Hf", 0.9602, 0.8911, 0.7705], ["O", 0.5551, 0.9614, 0.8747], ["O", 0.227, 0.0691, 0.9601], ["O", 0.0221, 0.4326, 0.9012], ["O", 0.4454, 0.1338, 0.6554], ["Al", 0.0799, 0.1718, 0.7708], ["O", 0.0574, 0.8859, 0.7187], ["Al", 0.1007, 0.1514, 0.5213], ["O", 0.5373, 0.5533, 0.4928], ["Hf", 0.7972, 0.6819, 0.8338], ["O", 0.593, 0.6313, 0.5919], ["O", 0.8757, 0.8327, 0.864], ["Hf", 0.6386, 0.6537, 0.9222], ["Hf", 0.5844, 0.0145, 0.8076], ["O", 0.1107, 0.8575, 0.8122], ["O", 0.6947, 0.3388, 0.8842], ["O", 0.8695, 0.7441, 0.78], ["O", 0.921, 0.2754, 0.6331], ["Hf", 0.7077, 0.6919, 0.6372], ["O", 0.3955, 0.8874, 0.4615], ["O", 0.8537, 0.9869, 0.7288], ["Hf", 0.3507, 0.1125, 0.5984], ["O", 0.0238, 0.2204, 0.9491], ["O", 0.1827, 0.2135, 0.8816], ["O", 0.8381, 0.5741, 0.6307], ["Al", 0.4791, 0.7109, 0.794], ["O", 0.7963, 0.5907, 0.8956], ["O", 0.7344, 0.0109, 0.5552], ["Hf", 0.405, 0.8428, 0.8808], ["O", 0.2093, 0.1691, 0.5625], ["O", 0.4962, 0.7058, 0.7365], ["O", 0.3091, 0.0109, 0.872], ["O", 0.0878, 0.1413, 0.7157], ["O", 0.6794, 0.78, 0.5004], ["O", 0.1434, 0.4092, 0.6261], ["Hf", 0.6977, 0.952, 0.6953], ["O", 0.0407, 0.6579, 0.853]]}, "structure_after_r2scan": {"lattice_angstrom": [[11.229, 0.0, 0.0], [0.0, 11.229, 0.0], [0.0, 0.0, 31.084]], "sites_fractional": [["Ge", 0.9942, 0.9731, 0.451], ["Ge", 0.247, 0.2901, 0.4463], ["Ge", 0.9901, 0.4775, 0.4717], ["Ge", 0.2896, 0.764, 0.4535], ["Ge", 0.4956, 0.9918, 0.4499], ["Ge", 0.7607, 0.2692, 0.4558], ["Ge", 0.4774, 0.4742, 0.4493], ["Ge", 0.7646, 0.7791, 0.4526], ["Ge", 0.3677, 0.1325, 0.4084], ["Ge", 0.3769, 0.6208, 0.4031], ["Ge", 0.8773, 0.1255, 0.4101], ["Ge", 0.8791, 0.6133, 0.4121], ["Si", 0.1098, 0.4015, 0.4028], ["Si", 0.1335, 0.8658, 0.4075], ["Si", 0.628, 0.3748, 0.4066], ["Si", 0.632, 0.8834, 0.4025], ["Si", 0.2497, 0.9979, 0.3638], ["Si", 0.2474, 0.5018, 0.36], ["Si", 0.7555, 0.0063, 0.3616], ["Si", 0.7496, 0.5024, 0.3638], ["Ge", 0.0023, 0.2531, 0.3633], ["Ge", 0.9994, 0.745, 0.3643], ["Ge", 0.5017, 0.2504, 0.3627], ["Ge", 0.5051, 0.7524, 0.3616], ["Ge", 0.1264, 0.1236, 0.3161], ["Ge", 0.3736, 0.3764, 0.3161], ["Ge", 0.1264, 0.6236, 0.3161], ["Ge", 0.3736, 0.8764, 0.3161], ["Ge", 0.6264, 0.1236, 0.3161], ["Ge", 0.8736, 0.3764, 0.3161], ["Ge", 0.6264, 0.6236, 0.3161], ["Ge", 0.8736, 0.8764, 0.3161], ["Ge", 0.0014, 0.9986, 0.2699], ["Ge", 0.2486, 0.2514, 0.2699], ["Ge", 0.0014, 0.4986, 0.2699], ["Ge", 0.2486, 0.7514, 0.2699], ["Ge", 0.5014, 0.9986, 0.2699], ["Ge", 0.7486, 0.2514, 0.2699], ["Ge", 0.5014, 0.4986, 0.2699], ["Ge", 0.7486, 0.7514, 0.2699], ["Ge", 0.3736, 0.1236, 0.2248], ["Ge", 0.3736, 0.6236, 0.2248], ["Ge", 0.8736, 0.1236, 0.2248], ["Ge", 0.8736, 0.6236, 0.2248], ["Si", 0.1264, 0.3764, 0.2248], ["Si", 0.1264, 0.8764, 0.2248], ["Si", 0.6264, 0.3764, 0.2248], ["Si", 0.6264, 0.8764, 0.2248], ["Si", 0.2486, 0.9986, 0.1806], ["Si", 0.2486, 0.4986, 0.1806], ["Si", 0.7486, 0.9986, 0.1806], ["Si", 0.7486, 0.4986, 0.1806], ["Ge", 0.0014, 0.2514, 0.1806], ["Ge", 0.0014, 0.7514, 0.1806], ["Ge", 0.5014, 0.2514, 0.1806], ["Ge", 0.5014, 0.7514, 0.1806], ["Ge", 0.1264, 0.1236, 0.1355], ["Ge", 0.3736, 0.3764, 0.1355], ["Ge", 0.1264, 0.6236, 0.1355], ["Ge", 0.3736, 0.8764, 0.1355], ["Ge", 0.6264, 0.1236, 0.1355], ["Ge", 0.8736, 0.3764, 0.1355], ["Ge", 0.6264, 0.6236, 0.1355], ["Ge", 0.8736, 0.8764, 0.1355], ["Ge", 0.9952, 0.0042, 0.0871], ["Ge", 0.2443, 0.2509, 0.0899], ["Ge", 0.0011, 0.499, 0.0874], ["Ge", 0.2477, 0.7504, 0.0887], ["Ge", 0.5057, 0.9978, 0.089], ["Ge", 0.7556, 0.2425, 0.091], ["Ge", 0.4994, 0.5049, 0.0902], ["Ge", 0.7474, 0.7465, 0.0866], ["Ge", 0.3687, 0.1179, 0.0473], ["Ge", 0.3644, 0.6162, 0.0421], ["Ge", 0.8441, 0.1012, 0.039], ["Ge", 0.865, 0.611, 0.0383], ["Si", 0.1198, 0.3682, 0.0424], ["Si", 0.126, 0.8773, 0.044], ["Si", 0.6259, 0.3704, 0.0526], ["Si", 0.6227, 0.872, 0.0404], ["Si", 0.2649, 0.985, 0.0019], ["Si", 0.2706, 0.4628, 0.0011], ["Si", 0.7531, 0.901, 0.9829], ["Si", 0.7503, 0.4538, 0.001], ["Ge", 0.9636, 0.2566, 0.0019], ["Ge", 0.9916, 0.7579, 0.9985], ["Ge", 0.4844, 0.2653, 0.0096], ["Ge", 0.4605, 0.772, 0.9973], ["O", 0.5012, 0.148, 0.5755], ["O", 0.8947, 0.882, 0.9905], ["O", 0.0691, 0.0103, 0.4979], ["Hf", 0.9761, 0.0096, 0.6878], ["O", 0.1859, 0.1084, 0.7951], ["O", 0.0205, 0.0564, 0.6272], ["O", 0.398, 0.724, 0.6476], ["O", 0.1478, 0.2484, 0.4861], ["Hf", 0.7064, 0.9094, 0.893], ["O", 0.5119, 0.8188, 0.56], ["O", 0.5748, 0.4342, 0.7497], ["O", 0.0388, 0.3126, 0.7909], ["Hf", 0.5637, 0.3405, 0.9132], ["O", 0.7135, 0.7803, 0.9532], ["Hf", 0.3959, 0.4074, 0.7461], ["O", 0.3464, 0.9339, 0.607], ["O", 0.8729, 0.369, 0.4725], ["O", 0.2568, 0.7592, 0.766], ["O", 0.3573, 0.5182, 0.6931], ["O", 0.0278, 0.7201, 0.9418], ["O", 0.8027, 0.5027, 0.7257], ["O", 0.3799, 0.3748, 0.9865], ["O", 0.3066, 0.6955, 0.5037], ["O", 0.5986, 0.5716, 0.6733], ["O", 0.5194, 0.5084, 0.8949], ["Hf", 0.1635, 0.6569, 0.8116], ["O", 0.9164, 0.2485, 0.8677], ["Hf", 0.658, 0.6105, 0.7343], ["O", 0.7313, 0.0179, 0.8421], ["O", 0.4247, 0.8559, 0.8111], ["O", 0.8159, 0.9953, 0.6499], ["Hf", 0.3207, 0.1535, 0.7027], ["O", 0.6483, 0.7443, 0.8718], ["O", 0.6301, 0.6506, 0.7986], ["O", 0.6035, 0.858, 0.6418], ["O", 0.3743, 0.5548, 0.7882], ["O", 0.6054, 0.9289, 0.7549], ["O", 0.6569, 0.4846, 0.961], ["Hf", 0.8485, 0.4154, 0.6648], ["Hf", 0.387, 0.4832, 0.8486], ["O", 0.6326, 0.1664, 0.794], ["Al", 0.4647, 0.8382, 0.6152], ["O", 0.8099, 0.2863, 0.7697], ["O", 0.7093, 0.2049, 0.5917], ["Al", 0.184, 0.0563, 0.9087], ["O", 0.4045, 0.0801, 0.8044], ["O", 0.3621, 0.5542, 0.5781], ["O", 0.2166, 0.5238, 0.958], ["Hf", 0.3204, 0.6998, 0.7045], ["O", 0.4151, 0.6714, 0.8511], ["Hf", 0.5849, 0.2209, 0.6382], ["O", 0.848, 0.4979, 0.8207], ["O", 0.3658, 0.375, 0.469], ["Hf", 0.0372, 0.8294, 0.8829], ["O", 0.645, 0.1204, 0.6949], ["Hf", 0.4544, 0.5324, 0.6309], ["O", 0.0785, 0.558, 0.7734], ["O", 0.2498, 0.3241, 0.7174], ["Hf", 0.8498, 0.4227, 0.8777], ["Hf", 0.4516, 0.6493, 0.5379], ["O", 0.9764, 0.1786, 0.5572], ["O", 0.4742, 0.7387, 0.9383], ["Hf", 0.9428, 0.4389, 0.7658], ["O", 0.5617, 0.0146, 0.5021], ["Hf", 0.3071, 0.1934, 0.8372], ["O", 0.88, 0.8764, 0.4693], ["Hf", 0.8513, 0.0978, 0.5968], ["O", 0.6841, 0.225, 0.5013], ["Al", 0.6287, 0.893, 0.5318], ["O", 0.4827, 0.3603, 0.6317], ["O", 0.7298, 0.7483, 0.699], ["Hf", 0.0849, 0.2263, 0.6125], ["Hf", 0.1634, 0.4578, 0.6832], ["O", 0.5553, 0.2281, 0.9607], ["Al", 0.0416, 0.2674, 0.9019], ["O", 0.3358, 0.3425, 0.8046], ["O", 0.1662, 0.6332, 0.6868], ["O", 0.4224, 0.3017, 0.8769], ["O", 0.94, 0.0738, 0.7994], ["O", 0.7319, 0.002, 0.9463], ["Hf", 0.8048, 0.1754, 0.8222], ["O", 0.6964, 0.3298, 0.6762], ["O", 0.048, 0.989, 0.9022], ["Hf", 0.1196, 0.5823, 0.9099], ["O", 0.9991, 0.4146, 0.7026], ["O", 0.2219, 0.5247, 0.8594], ["Hf", 0.6478, 0.2651, 0.7378], ["O", 0.3545, 0.8834, 0.9827], ["O", 0.214, 0.7529, 0.8888], ["O", 0.3052, 0.9896, 0.7274], ["O", 0.4616, 0.2431, 0.7307], ["O", 0.8523, 0.3676, 0.9804], ["O", 0.225, 0.1626, 0.6484], ["Hf", 0.2693, 0.9402, 0.7858], ["Al", 0.6311, 0.1334, 0.5422], ["Hf", 0.945, 0.8939, 0.7767], ["O", 0.5351, 0.9447, 0.8771], ["O", 0.226, 0.0622, 0.9615], ["O", 0.0197, 0.4283, 0.9034], ["O", 0.4405, 0.12, 0.6568], ["Al", 0.052, 0.1677, 0.774], ["O", 0.0568, 0.895, 0.7288], ["Al", 0.0977, 0.1445, 0.5225], ["O", 0.5295, 0.5468, 0.4953], ["Hf", 0.7877, 0.6741, 0.8351], ["O", 0.5792, 0.6196, 0.5934], ["O", 0.8611, 0.8279, 0.8668], ["Hf", 0.6279, 0.6393, 0.9235], ["Hf", 0.5637, 0.0011, 0.809], ["O", 0.0982, 0.8491, 0.8171], ["O", 0.7017, 0.3166, 0.8748], ["O", 0.8589, 0.7434, 0.7831], ["O", 0.9125, 0.2658, 0.6333], ["Hf", 0.6955, 0.6792, 0.6384], ["O", 0.3922, 0.8807, 0.4631], ["O", 0.8394, 0.9669, 0.7306], ["Hf", 0.3438, 0.0998, 0.6002], ["O", 0.024, 0.2145, 0.9527], ["O", 0.1758, 0.2021, 0.8839], ["O", 0.8264, 0.5622, 0.6319], ["Al", 0.4676, 0.6988, 0.7951], ["O", 0.7856, 0.5779, 0.8964], ["O", 0.7254, 0.0006, 0.5572], ["Hf", 0.3887, 0.8283, 0.8823], ["O", 0.2029, 0.1578, 0.565], ["O", 0.4831, 0.6959, 0.7375], ["O", 0.2896, 0.9885, 0.873], ["O", 0.0392, 0.1448, 0.7186], ["O", 0.6812, 0.7751, 0.5008], ["O", 0.1397, 0.3931, 0.6271], ["Hf", 0.685, 0.9398, 0.6966], ["O", 0.0228, 0.6497, 0.8562]]}, "definitions": "The barrier for holes is the channel's valence edge less the insulator's, and that for electrons is the insulator's conduction edge less the channel's. By our own rule, the glass's valence edge passes over one filled level for every 20 anions, which in oxides usually puts it 0.2 to 0.7 eV under the highest, and with nitrogen can put it further. Its conduction edge passes over up to as many empty levels that are spread over fewer than ten atoms.", "run_times": ["r²SCAN and HSE06 on the channel's crystal in our DFT code (8 atoms): 227 s on 16 vCPUs (AMD EPYC).", "melt, quench and vibrations of the glass with PET-MAD, 6 runs (116 atoms): 1,861 to 2,797 s each on 4 vCPUs (AMD EPYC).", "r²SCAN relaxation of the glass in our DFT code, 6 runs (116 atoms): 190 to 754 s each on 16 vCPUs (AMD EPYC, Intel Xeon).", "levels of the glass in our DFT code, once with HSE06 and twice with dielectric-dependent PBE0, 6 runs (116 atoms): 586 to 992 s each on 16 vCPUs (AMD EPYC, Intel Xeon).", "melt and quench of the insulator on the channel with PET-MAD, 10 runs (220 atoms): 720 to 1,123 s each on 16 vCPUs (AMD EPYC, Intel Xeon).", "r²SCAN relaxation of the stack in our DFT code, 10 runs (220 atoms): 225 to 613 s each on 16 vCPUs (Intel Xeon)."]}